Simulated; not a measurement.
{"formula": "RbLaIn2Br6", "space_group": "R3", "property": "spin–orbit splittings at the band edges", "method": {"name": "r²SCAN with spin–orbit coupling", "program": "dft", "known_error": "In our tests on 11 semiconductors with no atom heavier than tellurium, r²SCAN's split-off energies were typically 5% under the measured ones (in Carrier and Wei, arXiv:cond-mat/0403409), while its gaps are usually too narrow, and its spin splittings have had only one test against measurement (Sakano et al., arXiv:1205.3005)."}, "notes": ["The bands, and so the gap, were made self-consistent with spin–orbit coupling, with no atom moved.", "Coordinates of k are in the reciprocal axes of the conventional cell.", "The remaining notes are on the crystal's structure and ground state.", "The gap of a halide in r²SCAN+rVV10 is typically 25 to 35% too narrow, by our tests."], "caution": "The crystal's structure or ground state is in some doubt; see the notes after the results.", "structure": {"cell": {"a": 8.403, "c": 18.685}, "sites": [["Rb", "3a", 0, 0, 0], ["La", "3a", 0, 0, 0.4704], ["In", "3a", 0, 0, 0.2449], ["In", "3a", 0, 0, 0.765], ["Br", "9b", -0.0029, 0.394, 0.2094], ["Br", "9b", 0.0187, 0.747, 0.3645]], "relaxed_in": "r²SCAN+rVV10", "starting_structure": "a calculated one from the Alexandria database"}, "values": {"r²SCAN_gap_without_the_coupling_eV": 3.2, "r²SCAN_gap_with_the_coupling_eV": 3.11, "valence_top_at": "near k = (0, 0, 0.25)", "conduction_bottom_at": "near k = (0.5, −0.25, 1.25)", "valence_spin_splitting_meV": 15, "valence_spin_splitting_coefficient_α_eV_Å": 0.1, "conduction_spin_splitting_meV": 25}, "ground_state": {"method": "r²SCAN+rVV10", "program": "dft", "energy_above_hull_meV_per_atom": 86, "magnetic_order": "none"}, "notes_on_the_results": {"notes": ["Without the coupling, neither edge is a threefold level that lies clear of the other bands, so no split-off energy is given.", "Spins at the valence edge: the band's two branches lie 15 meV apart. The edge lies 0.084 Å⁻¹ from Γ, where time reversal makes them meet, and 4.2 meV higher than the band there. Near Γ they part by 2αk, with a linear coefficient α of 0.10 eV Å across [0 0 1] and 0.09 along it. The spins mix Rashba's pattern with a radial one. Their component along any one axis makes up at most 37% of their squared length, with each direction of k weighted by its splitting squared. Rashba's pattern makes up 62% of the spins' squared length, with the same weights.", "Spins at the conduction edge: the band's two branches lie 25 meV apart. The edge is a valley away from the k-points at which time reversal makes them meet, so it has no linear coefficient. Of such points the band comes nearest to the edge at the zone-boundary point k = (0, 0.5, 1), 13 meV higher, near which its branches part by 2αk, with α of 0.08 eV Å roughly across [1 3 1] and next to nothing along it.", "The remaining notes are on the crystal's structure and ground state.", "The crystal's relaxation moved far from the starting structure."]}, "run_times": {"this_property": ["r²SCAN single point, 2 runs (10 atoms): 8 s (3×3×3 k-mesh) and 12 s (98 k-points) on 4 vCPUs (Intel Xeon).", "r²SCAN single point with band energies, 2 runs (10 atoms, 3×3×3 k-mesh): 14 s (bands at 18 k-points) and 26 s (bands at 47 k-points) on 4 vCPUs (Intel Xeon).", "r²SCAN+SOC single point with band energies (10 atoms, 3×3×3 k-mesh, with a search for the band edges over many further k-points): 38 s on 16 vCPUs (Intel Xeon).", "Together these used 14 vCPU-minutes."]}}